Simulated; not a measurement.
{"formula": "HfNi8", "space_group": "I4/mmm", "property": "magnetic moments under pressure", "method": {"name": "r²SCAN, from cells of slightly less and more volume with the shape and atoms relaxed, at 0 K", "program": "dft", "known_error": "In our tests of r²SCAN on three strongly magnetic metals, the net moment's fall with pressure was within 12% of the measured one in two of them, but three times too small in YFe₂, and in 29 crystals whose d ln m/d ln V was 1 or more, another meta-GGA found no magnetic order in half, and typically differed by a factor of two in the rest."}, "notes": ["The values leave out spin–orbit coupling.", "The remaining notes are on the crystal's structure and ground state.", "r²SCAN can give a metal moments that are too large, or that the real one lacks, and can choose the wrong order."], "values": {"log_moment_slope_with_log_volume": 1.71, "hydrostatic_bulk_modulus_GPa": 203}, "structure": {"cell": {"a": 7.596, "c": 3.578}, "sites": [["Hf", "2a", 0, 0, 0], ["Ni", "8h", 0.3264, 0.3264, 0], ["Ni", "8i", 0.3398, 0, 0]], "relaxed_in": "r²SCAN", "starting_structure": "a calculated one from the Alexandria database"}, "ground_state": {"method": "r²SCAN", "program": "dft", "energy_above_hull_meV_per_atom": 69, "magnetic_order": "ferromagnetic"}, "notes_on_the_results": {"notes": ["With 2% less and more volume (steps of 0.02 in ln V), and the shape and atoms relaxed, in the same magnetic order, the pressure changes by +4.25 and −3.87 GPa, which is a bulk modulus of 203 GPa. Each 1% of volume changes a by 0.34% and c by 0.32%.", "The integral of the spin density's size, which is 0.54 μB per atom, changes by −3.46% when squeezed and by +3.39% when stretched, so d ln m/d ln V is 1.71. The net moment changes by −0.103 and +0.098 μB per formula unit."]}, "run_times": {"this_property": ["r²SCAN relaxation in a fixed cell, 7 runs (9 atoms, 1,029 k-points, spin-polarised): from 18 s to 32 s (both of those: 3 steps) on 16 vCPUs (Intel Xeon), summing to 2.8 min."]}}